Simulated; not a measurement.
{"formula": "NaAgBrCl", "space_group": "P-6m2", "property": "band gap", "method": {"name": "HSE06, without phonons or spin–orbit coupling, but for the values that name the coupling", "program": "dft", "known_error": "In our tests on 80 compounds of Cu or Ag, HSE06 missed the measured gap by 0.35 eV on average, and was usually too narrow."}, "values": {"band_gap_eV": 3.08, "gap_type": "indirect", "valence_top_at": "H", "conduction_bottom_at": "Γ", "least_direct_gap_eV": 3.21, "least_direct_gap_at": "Γ", "band_gap_with_spin_orbit_eV": 3.03}, "structure": {"cell": {"a": 4.666, "c": 5.805}, "sites": [["Na", "1a", 0, 0, 0], ["Ag", "1d", "1/3", "2/3", 0.5], ["Br", "1b", 0, 0, 0.5], ["Cl", "1c", "1/3", "2/3", 0]], "relaxed_in": "r²SCAN+rVV10", "starting_structure": "a calculated one, made by putting other elements into a structure from the Materials Project or the Crystallography Open Database and relaxing it with the learned potential PET-OMat"}, "ground_state": {"method": "r²SCAN+rVV10", "program": "dft", "energy_above_hull_meV_per_atom": 98, "band_gap_eV": 2.11, "magnetic_order": "none"}, "notes_on_the_results": {"notes": ["The gap with spin–orbit coupling is HSE06's, less the 0.05 eV that the coupling takes from the gap in r²SCAN on this structure.", "The remaining notes are on the crystal's structure and ground state.", "The crystal's relaxation began in space group P3m1 with 4 atoms in the primitive cell, and ended within 0.03 Å of the higher symmetry of space group P-6m2."]}, "run_times": {"this_property": ["HSE06 single point with band energies (4 atoms, 100 k-points, bands at 2 k-points): 20 s on 16 vCPUs (Intel Xeon).", "r²SCAN single point, 2 runs (4 atoms): 6 s (100 k-points) and 14 s (448 k-points) on 4 vCPUs (Intel Xeon).", "r²SCAN single point with band energies, 3 runs (4 atoms, 100 k-points): from 9 s (bands at 17 k-points) to 13 s (bands at 85 k-points) on 4 vCPUs (Intel Xeon), summing to 31 s.", "r²SCAN+SOC single point with band energies (4 atoms, 100 k-points, with a search for the band edges over many further k-points): 11 s on 16 vCPUs (Intel Xeon).", "Together these used 12 vCPU-minutes.", "Of these, the runs added for a study of the band edges with spin–orbit coupling (methods run: r²SCAN, r²SCAN+SOC) used 6.3 vCPU-minutes.", "A calculation may also rest on runs that weren't added for it."]}}